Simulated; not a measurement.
{"material": "amorphous Ca₀.₈Ge₀.₂O₁.₂ on SiGe", "family": "amorphous insulators on silicon, germanium and other cubic channels", "design": {"channel": "SiGe", "host": "Ca", "guest": "Ge", "share": 0.2, "nitrogen": 0}, "what": "one periodic stack of amorphous Ca₀.₈Ge₀.₂O₁.₂ and SiGe(001), with two interfaces", "formula": "Ca48Ge56O88Si44", "method": "A stack is periodic, with two abrupt interfaces on SiGe(001), and has no native oxide, interlayer, hydrogen or fixed charge. The insulator has just enough extra anions to take the electrons of the faces' cut bonds. The channel is an unstrained, ordered cell of eight atoms, and not a random alloy. The insulator was melted and quenched between the faces by the learned potential PET-MAD, with every mass set to 25 u, under restraints that keep the channel whole, its back bonds free of anions, the anions apart and the film unpolarised. Then r²SCAN relaxed it for up to about eight steps at one k-point, with the channel's inner planes held, and lined up the two sides by the potentials at their atoms. The insulator's edges are medians over 6 cells of the glass alone, which PET-MAD quenched and r²SCAN relaxed. They are from PBE0 with 1/ε∞ of exact exchange, in one snapshot of PET-MAD's zero-point and 300 K vibrations. The channel's edges are HSE06's at r²SCAN's lattice, with the valence edge raised as spin–orbit coupling raises r²SCAN's. The code is our DFT code, but for the channel's lattice and spin–orbit shift and the glass's ε∞, which are VASP's.", "check_against_measurements": {"summary": "This method failed its check, against internal photoemission from one group on 12 channels and photoemission from seven groups on silicon. Between channels, a change in the insulator's conduction edge over the channel's valence edge was 0.68 eV off (root mean square), where 0.5 was allowed and predicting no change gives 0.70. A change of insulator was 0.69 eV off for electrons, against 0.64, and 0.87 for holes, against 0.92. Without silica, both were about twice as far off as predicting no change. Against internal photoemission, the conduction edges of insulators other than silica lay 0.5 eV too low on silicon, on average, and 0.5 eV too high on germanium. Barriers for holes were 0.7 eV too high on average, and Al₂O₃'s and HfO₂'s on silicon 0.9 to 2.3 eV too high. Nine of the alloy channels weren't compared, SiGe among them. The channel's gap, which the barrier for electrons subtracts, is unchecked, as are the density, the permittivity and the bonds.", "properties": {}}, "caveats": ["The potential feels no long-range field, and it sets where the ions near the interface end up, and so the interface's dipole. Melting eight pairs again in r²SCAN moved their mean barriers by up to 0.7 eV, and the standard errors leave that out.", "A stack has a gap if r²SCAN gives it over 0.3 eV at its one k-point. The others are averaged in, and the mean is unsound if they are the majority.", "By our own rule, a cell is partly crystallised if its cations' strongest Bragg peak is over half a perfect crystal's. Glassy ones have 0.15 to 0.4 of it, and some lie between.", "The hybrid's gaps of these glasses can miss those of real films by about 2 eV either way. Silica's is 9.9 eV against a measured 8.9 (Afanas'ev and Stesmans, 2000)."], "this_stack": {"electron_barrier_ev": 1.731, "hole_barrier_ev": 2.711, "r2scan_gap_at_one_k_point_ev": 0.885}, "mean_of_all_stacks": {"electron_barrier_ev": 1.367, "hole_barrier_ev": 3.074, "percent_with_a_gap": 90.0}, "partly_crystallised": false, "strongest_bragg_peak_of_the_cations": 0.229, "mean_atom_of_the_channel_faces": {"bonds_to_insulator_anions": 2.062, "bonds_to_insulator_cations": 0.0, "bonds_along_the_face": 0.0, "share_with_under_four_bonds": 0.0}, "largest_force_left_ev_angstrom": 0.112, "quench_ps": 14.4, "structure_from_learned_potential": {"lattice_angstrom": [[11.106, 0.0, 0.0], [0.0, 11.106, 0.0], [0.0, 0.0, 34.461]], "sites_fractional": [["Si", 0.979, 0.9883, 0.4041], ["Ge", 0.2814, 0.258, 0.4007], ["Si", 0.0261, 0.5172, 0.4078], ["Ge", 0.2379, 0.7277, 0.4059], ["Si", 0.5219, 0.0047, 0.4047], ["Ge", 0.7191, 0.2363, 0.4093], ["Si", 0.4865, 0.4735, 0.4039], ["Ge", 0.769, 0.7588, 0.4064], ["Si", 0.1259, 0.3754, 0.3658], ["Ge", 0.3897, 0.1139, 0.3611], ["Si", 0.1217, 0.8755, 0.3659], ["Ge", 0.3807, 0.6177, 0.3642], ["Si", 0.6194, 0.3703, 0.3628], ["Ge", 0.8731, 0.1315, 0.3662], ["Si", 0.6257, 0.8693, 0.3644], ["Ge", 0.8851, 0.6176, 0.3654], ["Si", 0.0025, 0.2513, 0.3248], ["Ge", 0.2457, 0.9981, 0.3236], ["Si", 0.0036, 0.7493, 0.3239], ["Ge", 0.2465, 0.4999, 0.3231], ["Si", 0.5036, 0.2481, 0.3214], ["Ge", 0.7481, 0.0019, 0.3239], ["Si", 0.5018, 0.7476, 0.3238], ["Ge", 0.7477, 0.4994, 0.3243], ["Si", 0.1223, 0.125, 0.282], ["Ge", 0.3778, 0.375, 0.282], ["Si", 0.1223, 0.625, 0.282], ["Ge", 0.3778, 0.875, 0.282], ["Si", 0.6223, 0.125, 0.282], ["Ge", 0.8778, 0.375, 0.282], ["Si", 0.6223, 0.625, 0.282], ["Ge", 0.8778, 0.875, 0.282], ["Si", 0.0027, 0.0, 0.2417], ["Ge", 0.2472, 0.25, 0.2417], ["Si", 0.0027, 0.5, 0.2417], ["Ge", 0.2472, 0.75, 0.2417], ["Si", 0.5027, 0.0, 0.2417], ["Ge", 0.7472, 0.25, 0.2417], ["Si", 0.5027, 0.5, 0.2417], ["Ge", 0.7472, 0.75, 0.2417], ["Si", 0.1223, 0.375, 0.2014], ["Ge", 0.3778, 0.125, 0.2014], ["Si", 0.1223, 0.875, 0.2014], ["Ge", 0.3778, 0.625, 0.2014], ["Si", 0.6223, 0.375, 0.2014], ["Ge", 0.8778, 0.125, 0.2014], ["Si", 0.6223, 0.875, 0.2014], ["Ge", 0.8778, 0.625, 0.2014], ["Si", 0.0027, 0.25, 0.1611], ["Ge", 0.2472, 0.0, 0.1611], ["Si", 0.0027, 0.75, 0.1611], ["Ge", 0.2472, 0.5, 0.1611], ["Si", 0.5027, 0.25, 0.1611], ["Ge", 0.7472, 0.0, 0.1611], ["Si", 0.5027, 0.75, 0.1611], ["Ge", 0.7472, 0.5, 0.1611], ["Si", 0.1223, 0.125, 0.1209], ["Ge", 0.3778, 0.375, 0.1209], ["Si", 0.1223, 0.625, 0.1209], ["Ge", 0.3778, 0.875, 0.1209], ["Si", 0.6223, 0.125, 0.1209], ["Ge", 0.8778, 0.375, 0.1209], ["Si", 0.6223, 0.625, 0.1209], ["Ge", 0.8778, 0.875, 0.1209], ["Si", 0.0131, 0.9927, 0.0804], ["Ge", 0.2523, 0.2473, 0.0806], ["Si", 0.0017, 0.5028, 0.0803], ["Ge", 0.2434, 0.7544, 0.0781], ["Si", 0.5045, 0.0031, 0.079], ["Ge", 0.7504, 0.249, 0.08], ["Si", 0.506, 0.5011, 0.0826], ["Ge", 0.7523, 0.7443, 0.0807], ["Si", 0.1297, 0.3776, 0.0421], ["Ge", 0.3914, 0.1386, 0.0374], ["Si", 0.1199, 0.8729, 0.0322], ["Ge", 0.3903, 0.6335, 0.0438], ["Si", 0.6323, 0.3885, 0.0419], ["Ge", 0.9004, 0.1303, 0.0438], ["Si", 0.6274, 0.8731, 0.0409], ["Ge", 0.904, 0.6491, 0.0391], ["Si", 0.0397, 0.232, 0.0013], ["Ge", 0.2511, 0.0243, 0.9952], ["Si", 0.9941, 0.8115, 0.9755], ["Ge", 0.2716, 0.5002, 0.0054], ["Si", 0.4905, 0.3057, 0.9999], ["Ge", 0.7807, 0.9903, 0.0081], ["Si", 0.531, 0.726, 0.0014], ["Ge", 0.7544, 0.5288, 0.0032], ["Ca", 0.7433, 0.9903, 0.6901], ["O", 0.3818, 0.8889, 0.7867], ["O", 0.8786, 0.9167, 0.7851], ["Ca", 0.8796, 0.0496, 0.8337], ["Ca", 0.4951, 0.7201, 0.4657], ["Ca", 0.2771, 0.7379, 0.6706], ["O", 0.8991, 0.5498, 0.7356], ["Ca", 0.806, 0.6632, 0.9096], ["Ca", 0.9713, 0.7595, 0.8179], ["O", 0.5484, 0.5397, 0.4402], ["Ge", 0.3451, 0.2624, 0.8437], ["Ca", 0.2813, 0.2261, 0.5473], ["O", 0.9703, 0.2305, 0.8117], ["O", 0.0847, 0.2646, 0.5333], ["Ca", 0.0773, 0.1853, 0.6195], ["O", 0.2858, 0.156, 0.6069], ["Ca", 0.342, 0.3452, 0.6314], ["O", 0.7487, 0.5058, 0.6499], ["Ca", 0.4927, 0.4155, 0.9133], ["O", 0.3504, 0.3522, 0.8034], ["Ca", 0.0549, 0.1332, 0.7073], ["O", 0.2925, 0.7599, 0.4532], ["Ca", 0.0891, 0.5999, 0.6023], ["Ca", 0.8822, 0.899, 0.4805], ["O", 0.0186, 0.0369, 0.4462], ["Ca", 0.1723, 0.6669, 0.5057], ["Ca", 0.3066, 0.7605, 0.8336], ["O", 0.6905, 0.1233, 0.8158], ["O", 0.6404, 0.9291, 0.6395], ["O", 0.0242, 0.4089, 0.6257], ["O", 0.9764, 0.2903, 0.9637], ["Ca", 0.2688, 0.9412, 0.575], ["Ge", 0.5506, 0.236, 0.7071], ["O", 0.677, 0.8229, 0.9182], ["O", 0.7771, 0.6995, 0.7878], ["Ca", 0.0262, 0.8783, 0.6532], ["O", 0.4613, 0.59, 0.5193], ["O", 0.0777, 0.992, 0.8132], ["Ca", 0.5008, 0.7493, 0.7544], ["Ca", 0.5641, 0.5471, 0.6738], ["O", 0.4264, 0.804, 0.8858], ["Ge", 0.5295, 0.8186, 0.6427], ["O", 0.929, 0.5842, 0.8582], ["Ge", 0.0805, 0.5318, 0.8634], ["O", 0.3856, 0.8758, 0.6294], ["O", 0.6964, 0.1915, 0.6956], ["Ca", 0.8878, 0.6427, 0.6753], ["O", 0.4555, 0.3204, 0.5078], ["O", 0.8882, 0.1998, 0.5901], ["Ca", 0.8079, 0.0159, 0.6013], ["O", 0.3922, 0.3685, 0.4179], ["O", 0.3431, 0.4272, 0.5695], ["O", 0.3362, 0.3079, 0.8921], ["O", 0.7475, 0.734, 0.4575], ["Ca", 0.5263, 0.0628, 0.9566], ["O", 0.0911, 0.6691, 0.6676], ["Ca", 0.2062, 0.959, 0.4687], ["Ca", 0.198, 0.9174, 0.7604], ["O", 0.5835, 0.597, 0.9013], ["Ca", 0.8524, 0.366, 0.8522], ["O", 0.7359, 0.2948, 0.4552], ["Ca", 0.5356, 0.436, 0.7972], ["Ca", 0.7501, 0.6138, 0.5926], ["O", 0.3273, 0.0062, 0.9499], ["Ge", 0.2233, 0.5682, 0.7825], ["O", 0.5778, 0.068, 0.8951], ["O", 0.5637, 0.2796, 0.7566], ["O", 0.1861, 0.6364, 0.8775], ["O", 0.3167, 0.5474, 0.646], ["Ca", 0.6321, 0.4212, 0.4924], ["O", 0.4573, 0.9497, 0.4426], ["O", 0.0887, 0.8748, 0.9442], ["O", 0.905, 0.7371, 0.6148], ["O", 0.8764, 0.9007, 0.9764], ["O", 0.2435, 0.4716, 0.4938], ["O", 0.9201, 0.0496, 0.6635], ["Ca", 0.9982, 0.8117, 0.5605], ["O", 0.7778, 0.1962, 0.8852], ["Ge", 0.7817, 0.8336, 0.757], ["O", 0.1459, 0.1469, 0.9822], ["O", 0.5651, 0.6869, 0.6159], ["O", 0.4443, 0.1188, 0.7144], ["O", 0.9272, 0.2815, 0.7203], ["Ca", 0.8759, 0.5837, 0.4928], ["O", 0.2044, 0.1792, 0.8477], ["O", 0.3099, 0.0468, 0.518], ["O", 0.4905, 0.7512, 0.689], ["O", 0.6415, 0.905, 0.7522], ["Ca", 0.5127, 0.0499, 0.7786], ["O", 0.5931, 0.3365, 0.8599], ["O", 0.4635, 0.76, 0.9602], ["O", 0.0654, 0.8429, 0.4991], ["O", 0.6059, 0.1162, 0.4218], ["Ca", 0.2556, 0.7467, 0.929], ["O", 0.9746, 0.4628, 0.4477], ["Ge", 0.6257, 0.1784, 0.8599], ["O", 0.0739, 0.9833, 0.5927], ["O", 0.386, 0.3986, 0.9839], ["Ca", 0.7694, 0.2404, 0.7601], ["O", 0.0056, 0.0745, 0.8977], ["Ca", 0.0162, 0.495, 0.955], ["Ca", 0.3226, 0.0571, 0.6642], ["Ca", 0.9379, 0.3829, 0.5626], ["Ca", 0.8428, 0.3214, 0.6577], ["Ge", 0.059, 0.9278, 0.8943], ["Ca", 0.4358, 0.1423, 0.4747], ["Ca", 0.7868, 0.9895, 0.9144], ["O", 0.1742, 0.1614, 0.763], ["Ge", 0.7679, 0.5565, 0.7622], ["Ca", 0.3092, 0.291, 0.7372], ["O", 0.2032, 0.2556, 0.68], ["O", 0.6195, 0.5642, 0.7446], ["Ca", 0.7726, 0.27, 0.9483], ["Ge", 0.376, 0.4551, 0.5195], ["O", 0.1253, 0.4835, 0.8158], ["O", 0.8497, 0.9471, 0.5417], ["O", 0.4501, 0.1432, 0.8371], ["O", 0.1827, 0.9417, 0.6953], ["Ca", 0.0074, 0.3981, 0.7637], ["O", 0.046, 0.4068, 0.8931], ["O", 0.7756, 0.4288, 0.7936], ["Ca", 0.1147, 0.3306, 0.4742], ["O", 0.4837, 0.3508, 0.6802], ["Ge", 0.1073, 0.1442, 0.8082], ["O", 0.9249, 0.8592, 0.8762], ["O", 0.7225, 0.0797, 0.9699], ["O", 0.2007, 0.8903, 0.8772], ["O", 0.3757, 0.603, 0.792], ["O", 0.2203, 0.7332, 0.5707], ["O", 0.559, 0.2696, 0.9597], ["O", 0.8325, 0.8103, 0.7099], ["Ge", 0.5442, 0.7434, 0.9127], ["O", 0.8747, 0.8851, 0.4131], ["O", 0.1203, 0.6234, 0.4211], ["O", 0.2501, 0.192, 0.4466], ["O", 0.0058, 0.594, 0.5408], ["Ca", 0.134, 0.2301, 0.9115], ["Ca", 0.9895, 0.0918, 0.541], ["Ca", 0.1411, 0.4689, 0.6773], ["O", 0.7977, 0.477, 0.9557], ["Ca", 0.3862, 0.6271, 0.5865], ["O", 0.6361, 0.6326, 0.989], ["O", 0.1975, 0.4758, 0.7422], ["O", 0.2063, 0.5718, 0.9655], ["Ca", 0.3724, 0.0043, 0.8808], ["O", 0.9568, 0.6878, 0.9545], ["O", 0.7644, 0.4908, 0.5363], ["O", 0.1549, 0.7141, 0.7861]]}, "structure_after_r2scan": {"lattice_angstrom": [[11.106, 0.0, 0.0], [0.0, 11.106, 0.0], [0.0, 0.0, 34.461]], "sites_fractional": [["Si", 0.9667, 0.9869, 0.4028], ["Ge", 0.2776, 0.2549, 0.4], ["Si", 0.0211, 0.5103, 0.4044], ["Ge", 0.2249, 0.7265, 0.4037], ["Si", 0.524, 0.002, 0.4043], ["Ge", 0.7107, 0.2412, 0.4088], ["Si", 0.4772, 0.4738, 0.4024], ["Ge", 0.7643, 0.75, 0.4011], ["Si", 0.1256, 0.3704, 0.3644], ["Ge", 0.3888, 0.1126, 0.3614], ["Si", 0.1154, 0.8774, 0.3653], ["Ge", 0.3738, 0.6203, 0.3636], ["Si", 0.6135, 0.3715, 0.3621], ["Ge", 0.8677, 0.1359, 0.3661], ["Si", 0.6228, 0.8668, 0.3628], ["Ge", 0.8833, 0.613, 0.3623], ["Si", 0.0, 0.2497, 0.3238], ["Ge", 0.2449, 0.9969, 0.3233], ["Si", 0.0015, 0.7485, 0.3229], ["Ge", 0.2447, 0.4977, 0.3223], ["Si", 0.5013, 0.2465, 0.321], ["Ge", 0.7468, 0.0014, 0.3235], ["Si", 0.4983, 0.7467, 0.3229], ["Ge", 0.7443, 0.4959, 0.3228], ["Si", 0.1223, 0.125, 0.282], ["Ge", 0.3778, 0.375, 0.282], ["Si", 0.1223, 0.625, 0.282], ["Ge", 0.3778, 0.875, 0.282], ["Si", 0.6223, 0.125, 0.282], ["Ge", 0.8778, 0.375, 0.282], ["Si", 0.6223, 0.625, 0.282], ["Ge", 0.8778, 0.875, 0.282], ["Si", 0.0027, 0.0, 0.2417], ["Ge", 0.2472, 0.25, 0.2417], ["Si", 0.0027, 0.5, 0.2417], ["Ge", 0.2472, 0.75, 0.2417], ["Si", 0.5027, 0.0, 0.2417], ["Ge", 0.7472, 0.25, 0.2417], ["Si", 0.5027, 0.5, 0.2417], ["Ge", 0.7472, 0.75, 0.2417], ["Si", 0.1223, 0.375, 0.2014], ["Ge", 0.3778, 0.125, 0.2014], ["Si", 0.1223, 0.875, 0.2014], ["Ge", 0.3778, 0.625, 0.2014], ["Si", 0.6223, 0.375, 0.2014], ["Ge", 0.8778, 0.125, 0.2014], ["Si", 0.6223, 0.875, 0.2014], ["Ge", 0.8778, 0.625, 0.2014], ["Si", 0.0027, 0.25, 0.1611], ["Ge", 0.2472, 0.0, 0.1611], ["Si", 0.0027, 0.75, 0.1611], ["Ge", 0.2472, 0.5, 0.1611], ["Si", 0.5027, 0.25, 0.1611], ["Ge", 0.7472, 0.0, 0.1611], ["Si", 0.5027, 0.75, 0.1611], ["Ge", 0.7472, 0.5, 0.1611], ["Si", 0.1223, 0.125, 0.1209], ["Ge", 0.3778, 0.375, 0.1209], ["Si", 0.1223, 0.625, 0.1209], ["Ge", 0.3778, 0.875, 0.1209], ["Si", 0.6223, 0.125, 0.1209], ["Ge", 0.8778, 0.375, 0.1209], ["Si", 0.6223, 0.625, 0.1209], ["Ge", 0.8778, 0.875, 0.1209], ["Si", 0.01, 0.9938, 0.0798], ["Ge", 0.2505, 0.249, 0.0803], ["Si", 0.9988, 0.5038, 0.0801], ["Ge", 0.2415, 0.7549, 0.0775], ["Si", 0.5021, 0.0043, 0.079], ["Ge", 0.7483, 0.2504, 0.0798], ["Si", 0.5029, 0.5029, 0.0824], ["Ge", 0.7502, 0.7449, 0.0804], ["Si", 0.125, 0.3773, 0.0414], ["Ge", 0.3875, 0.1387, 0.0366], ["Si", 0.1143, 0.8723, 0.0306], ["Ge", 0.3865, 0.6322, 0.042], ["Si", 0.6265, 0.3878, 0.0412], ["Ge", 0.8943, 0.1294, 0.0425], ["Si", 0.6225, 0.8729, 0.0404], ["Ge", 0.9004, 0.6481, 0.0378], ["Si", 0.0339, 0.2312, 0.0004], ["Ge", 0.2443, 0.024, 0.995], ["Si", 0.9839, 0.8081, 0.9744], ["Ge", 0.2662, 0.4983, 0.0034], ["Si", 0.4848, 0.3046, 0.9991], ["Ge", 0.7731, 0.9895, 0.0067], ["Si", 0.5278, 0.7266, 0.9995], ["Ge", 0.7475, 0.5286, 0.003], ["Ca", 0.7075, 0.9876, 0.6837], ["O", 0.3525, 0.8782, 0.7805], ["O", 0.8466, 0.9129, 0.7825], ["Ca", 0.8541, 0.0424, 0.8314], ["Ca", 0.4685, 0.712, 0.4653], ["Ca", 0.2278, 0.7142, 0.6656], ["O", 0.8623, 0.5426, 0.7266], ["Ca", 0.7853, 0.6492, 0.9122], ["Ca", 0.9376, 0.7546, 0.8159], ["O", 0.5351, 0.5386, 0.4397], ["Ge", 0.3093, 0.2501, 0.8401], ["Ca", 0.2387, 0.2044, 0.5465], ["O", 0.9303, 0.2252, 0.8052], ["O", 0.0443, 0.2354, 0.5287], ["Ca", 0.0195, 0.1534, 0.6137], ["O", 0.2396, 0.136, 0.6062], ["Ca", 0.2936, 0.3262, 0.6314], ["O", 0.7112, 0.4959, 0.6449], ["Ca", 0.4648, 0.4019, 0.9116], ["O", 0.3221, 0.3474, 0.8013], ["Ca", 0.023, 0.1322, 0.7042], ["O", 0.2744, 0.7585, 0.4516], ["Ca", 0.0841, 0.5444, 0.5918], ["Ca", 0.8653, 0.8684, 0.4757], ["O", 0.9992, 0.0329, 0.446], ["Ca", 0.1374, 0.6499, 0.4998], ["Ca", 0.2811, 0.7612, 0.8303], ["O", 0.6622, 0.1163, 0.8151], ["O", 0.5892, 0.9179, 0.6369], ["O", 0.9773, 0.3754, 0.6199], ["O", 0.9689, 0.2886, 0.9627], ["Ca", 0.2245, 0.9146, 0.5706], ["Ge", 0.5143, 0.2275, 0.7054], ["O", 0.6606, 0.8136, 0.9116], ["O", 0.7507, 0.694, 0.7811], ["Ca", 0.9824, 0.8712, 0.6509], ["O", 0.4219, 0.5649, 0.5165], ["O", 0.0491, 0.9929, 0.8107], ["Ca", 0.4691, 0.7417, 0.7496], ["Ca", 0.5311, 0.5327, 0.6713], ["O", 0.4064, 0.7927, 0.8835], ["Ge", 0.485, 0.8014, 0.6394], ["O", 0.9019, 0.5828, 0.8567], ["Ge", 0.0546, 0.5329, 0.8616], ["O", 0.3394, 0.8521, 0.6253], ["O", 0.6598, 0.186, 0.6921], ["Ca", 0.8415, 0.6436, 0.6674], ["O", 0.4139, 0.3007, 0.5088], ["O", 0.8418, 0.1581, 0.5793], ["Ca", 0.7643, 0.9625, 0.5933], ["O", 0.3852, 0.3674, 0.4168], ["O", 0.2799, 0.414, 0.566], ["O", 0.3131, 0.2863, 0.8899], ["O", 0.747, 0.7128, 0.451], ["Ca", 0.5144, 0.0623, 0.9564], ["O", 0.0405, 0.6536, 0.6544], ["Ca", 0.181, 0.9467, 0.4674], ["Ca", 0.1669, 0.9145, 0.7576], ["O", 0.5594, 0.5846, 0.9017], ["Ca", 0.8364, 0.3672, 0.8484], ["O", 0.7221, 0.3083, 0.4541], ["Ca", 0.505, 0.427, 0.7949], ["Ca", 0.7089, 0.6022, 0.5874], ["O", 0.3183, 0.0001, 0.9497], ["Ge", 0.1885, 0.5682, 0.7793], ["O", 0.5577, 0.0704, 0.8932], ["O", 0.5347, 0.2701, 0.7546], ["O", 0.1621, 0.6372, 0.8743], ["O", 0.2597, 0.5279, 0.6394], ["Ca", 0.5868, 0.408, 0.4923], ["O", 0.4619, 0.9406, 0.4418], ["O", 0.0747, 0.872, 0.9417], ["O", 0.8303, 0.7612, 0.6114], ["O", 0.8625, 0.8937, 0.9747], ["O", 0.2029, 0.4498, 0.4879], ["O", 0.8899, 0.0532, 0.6598], ["Ca", 0.9627, 0.7796, 0.5589], ["O", 0.762, 0.2024, 0.8834], ["Ge", 0.7542, 0.832, 0.7522], ["O", 0.1387, 0.1457, 0.9808], ["O", 0.5257, 0.6723, 0.6119], ["O", 0.4082, 0.1108, 0.7114], ["O", 0.894, 0.2806, 0.7168], ["Ca", 0.8385, 0.5457, 0.4867], ["O", 0.1528, 0.2046, 0.8434], ["O", 0.2839, 0.028, 0.5167], ["O", 0.447, 0.7308, 0.6849], ["O", 0.6122, 0.8991, 0.7463], ["Ca", 0.4786, 0.0419, 0.7766], ["O", 0.5615, 0.327, 0.8561], ["O", 0.4562, 0.7595, 0.9588], ["O", 0.0472, 0.8359, 0.4994], ["O", 0.6083, 0.1133, 0.4209], ["Ca", 0.239, 0.7428, 0.9265], ["O", 0.9635, 0.4506, 0.4424], ["Ge", 0.6158, 0.1781, 0.86], ["O", 0.0317, 0.9555, 0.5887], ["O", 0.3793, 0.395, 0.9821], ["Ca", 0.7402, 0.2323, 0.7581], ["O", 0.9827, 0.0709, 0.897], ["Ca", 0.0086, 0.493, 0.955], ["Ca", 0.2891, 0.0355, 0.6612], ["Ca", 0.8845, 0.3448, 0.5583], ["Ca", 0.8019, 0.3103, 0.6568], ["Ge", 0.0418, 0.9264, 0.8922], ["Ca", 0.412, 0.1206, 0.4766], ["Ca", 0.775, 0.9777, 0.9139], ["O", 0.1412, 0.1585, 0.7591], ["Ge", 0.7377, 0.551, 0.7564], ["Ca", 0.274, 0.2921, 0.7344], ["O", 0.1655, 0.2585, 0.6794], ["O", 0.5879, 0.5545, 0.7403], ["Ca", 0.7644, 0.2679, 0.9482], ["Ge", 0.3285, 0.4345, 0.5168], ["O", 0.0903, 0.4853, 0.8129], ["O", 0.8109, 0.9083, 0.5341], ["O", 0.3908, 0.1187, 0.831], ["O", 0.1436, 0.929, 0.6919], ["Ca", 0.9696, 0.3993, 0.7607], ["O", 0.0238, 0.4091, 0.8918], ["O", 0.7537, 0.4269, 0.7891], ["Ca", 0.0795, 0.2984, 0.4691], ["O", 0.4439, 0.3429, 0.6792], ["Ge", 0.0724, 0.1456, 0.8041], ["O", 0.9089, 0.858, 0.8734], ["O", 0.7124, 0.0747, 0.9676], ["O", 0.1842, 0.8941, 0.8746], ["O", 0.3418, 0.5987, 0.7878], ["O", 0.1884, 0.706, 0.5638], ["O", 0.5505, 0.2661, 0.9585], ["O", 0.8089, 0.8148, 0.705], ["Ge", 0.526, 0.7345, 0.9104], ["O", 0.8635, 0.8821, 0.4086], ["O", 0.109, 0.6204, 0.4187], ["O", 0.2384, 0.1814, 0.444], ["O", 0.9679, 0.5775, 0.5359], ["Ca", 0.1097, 0.2285, 0.9094], ["Ca", 0.9492, 0.0581, 0.5341], ["Ca", 0.08, 0.4523, 0.6742], ["O", 0.79, 0.4741, 0.9556], ["Ca", 0.3528, 0.6085, 0.5822], ["O", 0.6377, 0.6396, 0.9859], ["O", 0.1581, 0.4792, 0.7383], ["O", 0.2028, 0.565, 0.962], ["Ca", 0.3593, 0.9993, 0.8823], ["O", 0.9485, 0.6844, 0.9524], ["O", 0.7231, 0.4718, 0.534], ["O", 0.1216, 0.7142, 0.7834]]}, "definitions": "The barrier for holes is the channel's valence edge less the insulator's, and that for electrons is the insulator's conduction edge less the channel's. By our own rule, the glass's valence edge passes over one filled level for every 20 anions, which in oxides usually puts it 0.2 to 0.7 eV under the highest, and with nitrogen can put it further. Its conduction edge passes over up to as many empty levels that are spread over fewer than ten atoms.", "run_times": ["r²SCAN and HSE06 on the channel's crystal in our DFT code (8 atoms): 40 s on 16 vCPUs (AMD EPYC).", "melt, quench and vibrations of the glass with PET-MAD, 6 runs (110 atoms): 808 to 2,620 s each on 4 vCPUs (AMD EPYC, Intel Xeon).", "r²SCAN relaxation of the glass in our DFT code, 6 runs (110 atoms): 103 to 399 s each on 16 vCPUs (AMD EPYC).", "levels of the glass in our DFT code, once with HSE06 and twice with dielectric-dependent PBE0, 6 runs (110 atoms): 391 to 839 s each on 16 vCPUs (AMD EPYC, Intel Xeon).", "melt and quench of the insulator on the channel with PET-MAD, 10 runs (236 atoms): 780 to 1,781 s each on 16 vCPUs (AMD EPYC, Intel Xeon).", "r²SCAN relaxation of the stack in our DFT code, 10 runs (236 atoms): 218 to 435 s each on 16 vCPUs (AMD EPYC, Intel Xeon)."]}